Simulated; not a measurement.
{"formula": "Eu2YbSbO6", "space_group": "P2_1/c", "property": "band gap", "method": {"name": "HSE06, without phonons or spin–orbit coupling", "program": "our DFT code", "known_error": "In our tests on three rock-salt chalcogenides of divalent europium, HSE06's gap was 1 to 1.5 eV narrower than the measured one, and we have no test on its other compounds."}, "notes": ["The least direct gap is taken within one spin.", "With divalent europium this gap depends on the code: VASP's is usually about 0.3 eV narrower than our DFT code's.", "HSE06's band edges were sought on its k-mesh, at points where the ground state's bands lie at or near their edges, and where its own levels pointed to a narrower gap. So a place that symmetry doesn't fix is usually taken from those bands, and is only rough.", "HSE06 with spin–orbit coupling isn't set up here for magnets.", "Spin–orbit coupling, which is left out, splits a partly filled f shell, and may change this gap markedly.", "Coordinates of k are in the reciprocal axes of the conventional cell.", "The remaining notes are on the crystal's structure and ground state.", "r²SCAN can make the volume of a compound of divalent Eu 5% too small. r²SCAN binds trivalent Yb too weakly, by about 0.6 eV for each Yb atom beyond its usual error, and divalent YbCl₂ by 0.4, in our tests against measurement. It also puts Yb's filled 4f levels too high, which narrows the gap of a compound of divalent Yb or closes it.", "r²SCAN puts europium's filled 4f states too high, so the real gap may be much wider than r²SCAN's.", "r²SCAN can choose the wrong magnetic order, or give one to a crystal that really has none."], "caution": "The crystal's structure or ground state is in some doubt; see the notes after the results.", "values": {"band_gap_eV": 0.96, "gap_type": "indirect, but nearly direct", "valence_top_at": "Γ", "conduction_bottom_at": "zone-boundary point k = (0, 0.5, 0)", "least_direct_gap_eV": 0.98, "least_direct_gap_at": "near k = (0, 0.33, 0)", "band_gap_with_spin_orbit_eV": null}, "structure": {"cell": {"a": 5.74, "b": 5.875, "c": 9.983, "beta": 124.91}, "sites": [["Eu", "4e", 0.2628, 0.0472, 0.7491], ["Yb", "2a", 0, 0, 0], ["Sb", "2d", 0.5, 0, 0.5], ["O", "4e", 0.1705, 0.0329, 0.267], ["O", "4e", 0.2715, 0.6926, 0.0488], ["O", "4e", 0.3668, 0.2229, 0.0547]], "relaxed_in": "r²SCAN", "starting_structure": "a guess, made by putting other elements into another crystal's structure, and relaxing or resizing it with learned potentials"}, "ground_state": {"method": "r²SCAN", "program": "our DFT code", "energy_above_hull_meV_per_atom": 6, "band_gap_eV": 0.05, "band_gap_with_spin_orbit_eV": 0.0, "magnetic_order": "ferrimagnetic", "kind_of_order_is_decided_in_this_method": false}, "notes_on_the_results": {"notes": ["Both edges belong to the majority spin.", "The remaining notes are on the crystal's structure and ground state.", "The magnetic order is undecided, since the lowest states are too close to rank with confidence."]}, "run_times": {"this_property": ["Our DFT code, HSE06 single point with band energies, 3 runs (20 atoms, 30 k-points, spin-polarised): from 21 min (bands at 8 k-points) to 34 min (bands at 9 k-points) on 16 vCPUs (Intel Xeon), summing to 83 min.", "Our DFT code, PBEsol+U single point, 2 runs (20 atoms, 8 k-points, spin-polarised): 52 s to 5.6 min each on 4 vCPUs (Intel Xeon).", "Our DFT code, PBEsol+U search for the lowest filling of the orbitals (20 atoms, 8 k-points, spin-polarised, light settings): 4.4 min on 4 vCPUs (Intel Xeon).", "Together these used 23 vCPU-hours."]}}